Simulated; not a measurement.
{"formula": "YMn3Ni2", "space_group": "Amm2", "property": "electric field gradients and quadrupole couplings", "method": {"name": "r²SCAN", "program": "our DFT code", "known_error": "In our tests on 74 crystals, none a known magnet or with a U, 83 quadrupole couplings lay typically 10% from the measured ones, but small ones can be far off, and in four salts with nearly degenerate d orbitals Fe's Mössbauer splittings were mostly 1.6 to 3 times too large."}, "notes": ["The gradients are for atoms at rest. Vzz is the tensor's principal value of largest size. A coupling is the size of eQVzz/h, for the isotope's tabulated quadrupole moment Q (Stone, IAEA, INDC(NDS)-0833, 2021). A site's number counts its element's sites in the structure's order.", "The gradient at Ni is less sure than the known error says. In our repeats of gradients over 0.3 × 10²¹ V/m² that passed our other checks, our DFT code's and VASP's sizes differed by over a quarter at 17 of 48 sites of Ni and 12 of 44 of Ir, against 4% of all others.", "The gradients are those of the magnetic state, whose order, uneven filling of the orbitals or slight distortion can give a site a gradient or an asymmetry that the structure's symmetry forbids. Where it makes a site's atoms differ, the largest is given. An NQR line leaves out the hyperfine field of that order, which would split it.", "The remaining notes are on the crystal's structure and ground state.", "r²SCAN can give a metal moments that are too large, or that the real one lacks, and can choose the wrong order.", "r²SCAN's large moments on Mn made several metals' volumes over 5% too large in our tests."], "caution": "Some of these results are doubtful; see the notes after them.", "values": {"sites": {"Y": {"Vzz_1e21_V_per_m2": 5.2, "asymmetry": 0.24}, "Mn1": {"Vzz_1e21_V_per_m2": 5.62, "asymmetry": 0.21, "Vzz_axis": "along c", "isotope": "55Mn", "quadrupole_coupling_size_MHz": 44.9, "highest_NQR_line_MHz": 13.3}, "Mn2": {"Vzz_1e21_V_per_m2": 5.4, "asymmetry": 0.01, "Vzz_axis": "at 87° to its shortest bond (to Ni)", "isotope": "55Mn", "quadrupole_coupling_size_MHz": 43.1, "highest_NQR_line_MHz": 12.9}, "Ni": {"Vzz_1e21_V_per_m2": -0.75, "asymmetry": 0.75, "isotope": "61Ni", "quadrupole_coupling_size_MHz": 2.93, "highest_NQR_line_MHz": 1.6}}}, "structure": {"cell": {"a": 4.061, "b": 9.03, "c": 5.124}, "sites": [["Y", "2a", 0, 0, 0], ["Mn", "2b", 0.5, 0, 0.4941], ["Mn", "4e", 0.5, 0.248, 0.263], ["Ni", "4d", 0, 0.1656, 0.5161]], "relaxed_in": "r²SCAN", "starting_structure": "a calculated one from the Alexandria database"}, "ground_state": {"method": "r²SCAN", "program": "our DFT code", "energy_above_hull_meV_per_atom": 11, "magnetic_order": "antiferromagnetic", "kind_of_order_is_decided_in_this_method": false}, "notes_on_the_results": {"notes": ["By Löwdin's projections, Mn1's d orbitals hold 5.63 electrons, and dxy + dx²−y² − (dxz + dyz)/2 − dz² is +0.07, with z along the axis of Vzz; Mn2's d orbitals hold 5.60 electrons, and dxy + dx²−y² − (dxz + dyz)/2 − dz² is +0.05, with z along the axis of Vzz. These counts move charge from anions to cations, so they compare only between sites with like neighbours, and to about 0.03 electron. A positive imbalance makes Vzz more positive, but uneven p orbitals, which aren't counted, often outweigh it.", "At Y and Ni, a coarser mesh of k-points may change the gradient by up to a quarter, or by 0.04 × 10²¹ V/m² where it is small.", "The remaining notes are on the crystal's structure and ground state.", "The crystal's relaxation began in space group Cmmm with 6 atoms in the primitive cell, and didn't keep that symmetry.", "The magnetic order is undecided, since the lowest states are too close to rank with confidence.", "A non-collinear magnetic order, of which none was calculated, is likely to be lower.", "The starting and relaxed structures are both distorted forms of one more symmetric crystal, but about different axes of it. The given structure, and any values by direction, are those of one domain of that distortion. A mixture of domains, or warmth, could average the distortion out."]}, "run_times": {"this_property": ["Our DFT code, r²SCAN single point with electric field gradients, 2 runs (12 atoms, spin-polarised): 71 s (448 k-points) and 2.1 min (990 k-points) on 16 vCPUs (AMD EPYC).", "Our DFT code, r²SCAN single point (12 atoms, 480 k-points, spin-polarised): 88 s on 16 vCPUs (AMD EPYC).", "Together these used 76 vCPU-minutes."]}}